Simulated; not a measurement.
{"formula": "K2LiBi", "space_group": "Cmcm", "property": "spin–orbit splittings at the band edges", "method": {"name": "r²SCAN with spin–orbit coupling", "program": "dft", "known_error": "In our tests on 11 semiconductors with no atom heavier than tellurium, r²SCAN's split-off energies were typically 5% under the measured ones (in Carrier and Wei, arXiv:cond-mat/0403409), while its gaps are usually too narrow, and its spin splittings have had only one test against measurement (Sakano et al., arXiv:1205.3005)."}, "notes": ["The bands, and so the gap, were made self-consistent with spin–orbit coupling, with no atom moved.", "The crystal has an inversion, which with time reversal keeps every level twofold, so no band's spins are split.", "Coordinates of k are in the reciprocal axes of the conventional cell.", "The remaining notes are on the crystal's structure and ground state.", "The ground state's two gaps alone don't show whether spin–orbit coupling has inverted the bands.", "Without spin–orbit coupling, the gap in r²SCAN+rVV10 of a compound of Pb, Bi or Po can be far wider than the real one, as it is in PbTe and Bi₂Te₃.", "With spin–orbit coupling a gap in r²SCAN+rVV10 is usually too narrow, unless the bands are inverted, so it needn't be nearer the real one than the gap without."], "caution": "Some of these results are doubtful; see the notes after them.", "structure": {"cell": {"a": 10.623, "b": 8.719, "c": 6.327}, "sites": [["K", "8g", 0.1689, 0.3654, 0.25], ["Li", "4a", 0, 0, 0], ["Bi", "4c", 0, 0.744, 0.25]], "relaxed_in": "r²SCAN+rVV10", "starting_structure": "a calculated one from the Alexandria database"}, "values": {"r²SCAN_gap_without_the_coupling_eV": 0.84, "r²SCAN_gap_with_the_coupling_eV": 0.57, "valence_top_at": "near k = (0, 0.33, 0.26)", "conduction_bottom_at": "Γ", "valence_spin_splitting_meV": 0, "valence_spin_splitting_coefficient_α_eV_Å": 0, "conduction_spin_splitting_meV": 0, "conduction_spin_splitting_coefficient_α_eV_Å": 0}, "ground_state": {"method": "r²SCAN+rVV10", "program": "dft", "energy_above_hull_meV_per_atom": 5, "magnetic_order": "none"}, "notes_on_the_results": {"notes": ["In so narrow a gap the coupling may have inverted the bands, which this calculation doesn't check.", "Without the coupling, neither edge is a threefold level that lies clear of the other bands, so no split-off energy is given."]}, "run_times": {"this_property": ["r²SCAN single point, 2 runs (8 atoms): 7 s (36 k-points) and 12 s (144 k-points) on 4 vCPUs (Intel Xeon).", "r²SCAN single point with band energies (8 atoms, 105 k-points, bands at 96 k-points): 12 s on 16 vCPUs (Intel Xeon).", "r²SCAN single point with band energies (8 atoms, 105 k-points, bands at 8 k-points): 12 s on 4 vCPUs (Intel Xeon).", "r²SCAN+SOC single point with band energies (8 atoms, 54 k-points, with a search for the band edges over many further k-points): 11 s on 16 vCPUs (Intel Xeon).", "Together these used 8.2 vCPU-minutes."]}}